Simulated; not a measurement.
{"formula": "La2YGaC", "space_group": "P4/mmm", "property": "orbital make-up of the electronic states", "method": {"name": "r²SCAN, with Löwdin's projections of the states", "program": "our DFT code", "known_error": "In our tests on 61 crystals, our DFT code and VASP agreed within 0.05 eV on a centre and 1 point on a share nine times in ten, but another choice of orbitals often changes a share by 10 to 60% of itself, and typically moves a centre by 0.1 eV, or by 0.3 for an early metal's d and 0.7 for a metal's p."}, "notes": ["Our DFT code projects the states on free atoms' orbitals, made orthogonal by Löwdin's method, and our own script averages over energy, so counts and shares are approximate.", "A shell's centre is the mean energy of the middle 80% of its filled states, over all its element's atoms, and its marks are the means around their 10% and 90% points. Its count includes its share of the bonds, so a formally empty shell has one too.", "Energies are from the Fermi level, and states are counted down to −12 eV, or −17 for La 5d, Y 4d, Ga 4s, Ga 4p and C 2p. A shell may have gaps between its marks, so its centre is a mean and needn't be a level. Weight in a distant band can pull a mark far out, and the centre too.", "Densities of states are of both spins, and are converged to about 5%, except beside narrow peaks and in dips. Those at the Fermi level are averaged over about 0.1 eV, so beside a steep edge they take in its tail.", "The rest of the states lies in shells that aren't named, such as most elements' outer s, or in no orbital, as between the atoms. Most metals' empty p shells aren't projected on, so their neighbours' counts and shares take in part of that weight.", "The d shells of La and Y are wide enough to take in part of the neighbours' states, so their weight in the filled states and at the Fermi level can be too high.", "The f shell of La is empty in the free atom, so its count is mixed in from other states, and its weight in the filled states and at the Fermi level depends much on the projection."], "values": {"filled_shells": {"La 5d": {"electrons_per_atom": 2.0, "centre_eV": null, "lower_mark_eV": null, "upper_mark_eV": -0.4}, "La 4f": {"electrons_per_atom": 0.2, "centre_eV": -1.23, "lower_mark_eV": -4.4, "upper_mark_eV": -0.3}, "Y 4d": {"electrons_per_atom": 1.7, "centre_eV": null, "lower_mark_eV": null, "upper_mark_eV": -0.4}, "Ga 4s": {"electrons_per_atom": 1.3, "centre_eV": -5.34, "lower_mark_eV": -5.7, "upper_mark_eV": -4.8}, "Ga 4p": {"electrons_per_atom": 2.5, "centre_eV": -0.88, "lower_mark_eV": -2.1, "upper_mark_eV": -0.3}, "C 2p": {"electrons_per_atom": 3.2, "centre_eV": -1.82, "lower_mark_eV": -3.1, "upper_mark_eV": -0.6}}, "states_at_the_fermi_level_per_eV_per_atom": 0.42, "mean_states_per_eV_per_atom_in_ranges_from_the_fermi_level": {"−1.5 to 0 eV": 1.02, "−0.3 to 0 eV": 0.59, "0 to 0.3 eV": 0.41, "0 to 1.5 eV": 0.64}, "shares_at_the_fermi_level_percent": {"La 5d": 34, "Ga 4p": 22, "Y 4d": 18, "C 2p": 16, "La 4f": 5, "the rest": 5}, "states_at_the_fermi_level_per_eV_per_atom_of_its_element": {"La 5d": 0.36, "La 4f": 0.055, "Y 4d": 0.38, "Ga 4s": 0.007, "Ga 4p": 0.46, "C 2p": 0.33}}, "structure": {"cell": {"a": 5.19, "c": 4.897}, "sites": [["La", "2e", 0, 0.5, 0.5], ["Y", "1a", 0, 0, 0], ["Ga", "1c", 0.5, 0.5, 0], ["C", "1b", 0, 0, 0.5]], "relaxed_in": "r²SCAN", "starting_structure": "a calculated one from the Alexandria database"}, "ground_state": {"method": "r²SCAN", "program": "our DFT code", "energy_above_hull_meV_per_atom": 85, "magnetic_order": "none"}, "notes_on_the_results": {"notes": ["Part of La 5d lies far down, among the s bands, which pull its lower mark down to −6.7 eV, and can pull its centre too, which comes out at −1.73 eV, so neither is given as a value.", "Part of Y 4d lies far down, among the s bands, which pull its lower mark down to −7.5 eV, and can pull its centre too, which comes out at −1.77 eV, so neither is given as a value.", "Within 1.5 eV of the Fermi level the density of states, per eV and atom and averaged over about 0.1 eV, is highest (1.58) at −0.90 eV. It stays above half of that from −1.43 to −0.23 eV. Within 1.5 eV of the Fermi level it is lowest (0.39) at −0.05 eV."]}, "run_times": {"this_property": ["Our DFT code, r²SCAN single point with density of states (5 atoms, 7×7×7 k-mesh, 2,366-point k-mesh for the density of states): 29 s on 4 vCPUs (Intel Xeon)."]}}